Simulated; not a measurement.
{"formula": "K2CdHfS4", "space_group": "P2/m", "property": "Bader charges", "method": {"name": "r²SCAN, with Bader's analysis of the density", "program": "our DFT code", "known_error": "In our tests on over 100 crystals, our DFT code's and VASP's mean charges of an element differed by 0.01 e in the median, and by about 0.3 e at most, in perchlorates, where our DFT code's match a calculation with all the electrons."}, "notes": ["Sites are numbered by element in the order of the structure's list, and are given only where an element's atoms differ by 0.05 e or more.", "A Bader charge is not an oxidation state: in a salt it's usually smaller, and in an alloy it also counts how the atoms share the space.", "Our own script averages the atoms' charges, and gives any maximum of the density on a bond between two like atoms of a non-metal or metalloid to those atoms.", "The values leave out spin–orbit coupling.", "The remaining notes are on the crystal's structure and ground state.", "The gap in r²SCAN is typically 20 to 30% too narrow, by our tests."], "structure": {"cell": {"a": 6.882, "b": 3.843, "c": 7.6, "beta": 108.13}, "sites": [["K", "1a", 0, 0, 0], ["K", "1e", 0.5, 0.5, 0], ["Cd", "1f", 0, 0.5, 0.5], ["Hf", "1g", 0.5, 0, 0.5], ["S", "2m", 0.2484, 0, 0.6895], ["S", "2n", 0.2901, 0.5, 0.2996]], "relaxed_in": "r²SCAN", "starting_structure": "a calculated one from the Alexandria database"}, "values": {"mean_charges_e": {"K": 0.81, "Cd": 1.02, "Hf": 2.3, "S": -1.23}, "charges_of_unlike_sites_e": {"S1": -1.19, "S2": -1.27}, "mean_basin_volumes_Å3": {"K": 20.6, "Cd": 17.1, "Hf": 12.6, "S": 30.0}}, "ground_state": {"method": "r²SCAN", "program": "our DFT code", "energy_above_hull_meV_per_atom": 21, "magnetic_order": "none"}, "run_times": {"this_property": ["Our DFT code, r²SCAN single point with Bader charges (8 atoms, 200 k-points): 39 s on 4 vCPUs (Intel Xeon)."]}}